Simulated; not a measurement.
{"formula": "AgIn2PSe2", "space_group": "I-4m2", "property": "electronic permittivity and Born charges", "method": {"name": "HSE06 perturbation theory, with the ions held, on the structure from r²SCAN+rVV10", "program": "dft", "known_error": "In our tests of HSE06 on 19 crystals without moments, the electronic permittivity was typically 2% from the measured one, and at worst 35% too low."}, "notes": ["The indices and the reflectance, at normal incidence, hold well below the gap and above the vibrations, and the polarisability is by Clausius and Mossotti's relation. A single permittivity is a mean over directions, and the single index and the reflectance follow from the mean electronic permittivity. The principal indices are listed lowest first, and the birefringence is their spread.", "Tensors have x along a and y in the plane of a and b, and a Born tensor is that of the atom at its site's listed position, with a row for each direction of the field.", "The structure's stability wasn't tested in HSE06.", "The remaining notes are on the crystal's structure and ground state.", "r²SCAN+rVV10 puts Cu's and Ag's filled d levels too high, so such a compound's gap is typically 0.6 to 1.1 eV too narrow, and can close."], "caution": "Some of these results are doubtful; see the notes after them.", "values": {"electronic_permittivity": 7.79, "refractive_index": 2.79, "principal_refractive_indices": [2.781, 2.797, 2.797], "birefringence": 0.017, "reflectance_below_the_gap": 0.223, "electronic_polarisability_Å3_per_formula_unit": 26.7, "electronic_permittivity_tensor": [[7.82, 0, 0], [0, 7.82, 0], [0, 0, 7.73]], "born_charges_e": [{"site": "Ag", "mean": 1.29, "tensor": [[1.17, 0, 0], [0, 1.17, 0], [0, 0, 1.55]]}, {"site": "In", "mean": 2.64, "tensor": [[2.85, 0, 0], [0, 2.78, 0], [0, 0, 2.3]]}, {"site": "P", "mean": -2.44, "tensor": [[-2.59, 0, 0], [0, -2.59, 0], [0, 0, -2.14]]}, {"site": "Se", "mean": -2.07, "tensor": [[-1.49, 0, 0], [0, -2.71, 0], [0, 0, -2.0]]}]}, "structure": {"cell": {"a": 4.18, "c": 18.456}, "sites": [["Ag", "2a", 0, 0, 0], ["In", "4e", 0, 0, 0.3289], ["P", "2c", 0, 0.5, 0.25], ["Se", "4f", 0, 0.5, 0.5865]], "relaxed_in": "r²SCAN+rVV10", "starting_structure": "a calculated one, made by putting other elements into a structure from the Materials Project or the Crystallography Open Database and relaxing it with the learned potential PET-OMat"}, "ground_state": {"method": "r²SCAN+rVV10", "program": "dft", "energy_above_hull_meV_per_atom": 16, "magnetic_order": "none"}, "notes_on_the_results": {"notes": ["Where the gap without exact exchange is narrow or closed, as it is here, HSE06's electronic permittivity can be far off."]}, "run_times": {"this_property": ["HSE06 single point (6 atoms, 64 k-points): 17 s on 16 vCPUs (AMD EPYC).", "HSE06 DFPT permittivity and Born charges with their ground state (6 atoms, 64 k-points): 16 min on 16 vCPUs (AMD EPYC).", "HSE06 DFPT permittivity and Born charges with their ground state (6 atoms, 243 k-points, 1,176-point non-uniform k-mesh for the field's response in a reduced basis, 18-point k-mesh for the exact exchange in that response): 21 min on 32 vCPUs (Intel Xeon).", "Together these used 15 vCPU-hours."]}}